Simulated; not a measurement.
{"formula": "BaCuF6", "space_group": "P-1", "property": "relaxed structure and formation energy", "method": {"name": "r²SCAN", "program": "dft", "known_error": "On oxides and halides in our tests, it missed measured formation enthalpies by 0.07 eV per atom and volumes by 1% on average. Its competing phases and elements may have used any of our builds. Put on one zero, their energies agreed within 0.13 meV per atom in nine of ten, but about one magnetic run in fifty ended in another state."}, "notes": ["The hull is built from a list of measured and predicted phases of these elements, in the same method. Most of those were relaxed by a learned potential and then loosely by DFT, which in a few left the potential's cell as it was.", "In our tests the cohesive energies of 22 transition metals missed by 0.4 eV per atom on average, and a compound carries its elements' errors in proportion.", "A label such as F1 counts that element's sites, in the structure's order.", "The formation energy is relative to bcc Ba, fcc Cu and F₂ molecules.", "Its gap is called direct or indirect in the zone of the magnetic cell, which is twice as large as the crystal's primitive cell and folds its bands.", "r²SCAN can choose the wrong magnetic order, or give one to a crystal that really has none."], "caution": "Some of these results are doubtful; see the notes after them.", "structure": {"cell": {"a": 4.655, "b": 4.839, "c": 4.952, "alpha": 97.47, "beta": 98.89, "gamma": 98.61}, "sites": [["Ba", "1a", 0, 0, 0], ["Cu", "1h", 0.5, 0.5, 0.5], ["F", "2i", 0.185, 0.5669, 0.282], ["F", "2i", 0.2782, 0.1919, 0.5661], ["F", "2i", 0.4235, 0.731, 0.8158]], "relaxed_in": "r²SCAN", "before_relaxation": {"source": "a calculated one from the Open Quantum Materials Database", "space_group": "P-1", "cell": {"a": 4.582, "b": 4.708, "c": 4.738, "alpha": 96.82, "beta": 98.72, "gamma": 98.26}, "sites": [["Ba", "1a", 0, 0, 0], ["Cu", "1h", 0.5, 0.5, 0.5], ["F", "2i", 0.158, 0.5655, 0.2814], ["F", "2i", 0.2839, 0.1615, 0.5692], ["F", "2i", 0.4256, 0.7126, 0.8324]]}}, "values": {"formation_energy_eV_per_atom": -2.464, "energy_above_hull_meV_per_atom": 2, "cohesive_energy_eV_per_atom": 3.87, "band_gap_eV": 0.38, "gap_is_direct": false, "least_direct_gap_eV": 0.47, "density_g_per_cm3": 4.86, "volume_Å3_per_atom": 13.45, "magnetic_order": "antiferromagnetic", "kind_of_order_is_decided_in_this_method": true, "net_moment_μB_per_formula_unit": 0.0, "dimensions_of_bonding": 3, "is_polar": false, "nearest_neighbours_Å": {"Cu–F": 1.78, "Ba–F": 2.73}, "neighbours": {"Ba": "12 F at 2.73 to 2.87 Å [BaF₁₂ cuboctahedron]", "Cu": "6 F (4 at 1.78 and 2 at 1.91 Å) [CuF₆ octahedron]", "F1": "1 Cu at 1.78 Å and 2 Ba at 2.83 and 2.85 Å", "F2": "1 Cu at 1.78 Å and 2 Ba at 2.86 and 2.87 Å", "F3": "1 Cu at 1.91 Å and 2 Ba at 2.73 and 2.76 Å"}, "shortest_distances_of_other_pairs_Å": {"Ba–Cu": 3.52}, "lowest_mixture_of_other_formulas": [{"formula": "Ba3Cu2F12", "space_group": "Pnnm", "share_of_atoms": 0.708, "formation_energy_eV_per_atom": -3.083, "structure_is_by_analogy": true}, {"formula": "CuF3", "space_group": "R-3c", "share_of_atoms": 0.167, "formation_energy_eV_per_atom": -1.662, "structure_is_from": "our own calculations"}, {"formula": "F2", "space_group": "C2/c", "share_of_atoms": 0.125, "formation_energy_eV_per_atom": -0.048, "structure_is_from": "the Materials Project"}], "energy_above_that_mixture_meV_per_atom": 2}, "notes_on_the_results": {"notes": ["DFT reaches this structure both by itself and after a learned potential has taken the relaxation's first steps. No distortion of lower symmetry was looked for, except any that an order of spins or orbitals brings, so the crystal may be unstable against one.", "Through its 12 F, Ba shares faces with 2 Cu, edges with 6 Ba, and corners with 6 Cu. Through its 6 F, Cu shares faces with 2 Ba, and corners with 6 Ba.", "Another structure of this formula, one from Alexandria in space group R-3m, lies 8 meV per atom above the crystal.", "Without a U, the gap in r²SCAN of a compound with moments on an open d shell can be several times too narrow."]}, "run_times": {"relaxation_and_ground_state": ["The learned potential PET-MAD, first guess at the structure, which DFT may not use (8 atoms): 23 s on 4 vCPUs (AMD EPYC).", "r²SCAN single point, 6 runs (8 atoms): from 11 s (180 k-points, light settings) to 16 s (180 k-points, spin-polarised, light settings) on 4 vCPUs (AMD EPYC), summing to 87 s.", "r²SCAN single point, 12 runs (spin-polarised): from 5 s (8 atoms, 200 k-points, light settings) to 19 s (16 atoms, 192 k-points) on 16 vCPUs (AMD EPYC), summing to 2.1 min.", "r²SCAN relaxation, 4 runs (8 atoms, spin-polarised): from 15 s (168 k-points, 6 steps) to 40 s (392 k-points, 11 steps) on 16 vCPUs (AMD EPYC), summing to 89 s.", "r²SCAN single point with band energies, 2 runs (16 atoms, 192 k-points, spin-polarised): 26 s (bands at 44 k-points) and 35 s (bands at 322 k-points) on 16 vCPUs (AMD EPYC).", "Together these used 81 vCPU-minutes."]}}